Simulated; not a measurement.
{"formula": "BaCo2Ga9", "space_group": "P6/mmm", "property": "relaxed structure and formation energy", "method": {"name": "r²SCAN", "program": "dft", "known_error": "On alloys and other crystals with few anions or none in our tests, it missed measured formation enthalpies by 0.05 eV per atom and volumes by 1.5% on average. Its competing phases and elements may have used any of our builds. Put on one zero, their energies agreed within 0.13 meV per atom in nine of ten, but about one magnetic run in fifty ended in another state."}, "notes": ["A learned potential took the relaxation's first steps, and DFT finished it. No distortion of lower symmetry was looked for, except any that an order of spins or orbitals brings, so the crystal may be unstable against one.", "The hull is built from a list of measured and predicted phases of these elements, in the same method. Most of those were relaxed by a learned potential and then loosely by DFT, which in a few left the potential's cell as it was.", "In our tests the cohesive energies of 22 transition metals missed by 0.4 eV per atom on average, and a compound carries its elements' errors in proportion.", "The states at the Fermi level are averaged over about 0.1 eV.", "A label such as Ga1 counts that element's sites, in the structure's order.", "The formation energy is relative to bcc Ba, ferromagnetic fcc Co (lower in r²SCAN than its usual form) and α-Ga.", "Our list of phases has no other structure of this formula, so none was compared.", "r²SCAN puts the magnetic metals Cr, Fe and Co too low in energy beside many of their compounds, so one that has been made can seem unstable, most of all where that element is among its competing phases. In our tests, the formation energies of CoSb, Co₂P, Zr₂Co, HfCo₂, FeGe, FeSi and Cr₃Si lay about 0.1 to 0.2 eV per atom above measured ones, but those of Pt's alloys with Cr or Fe (CrPt₃, FePt, FePt₃ and Fe₃Pt) lay about as far below."], "values": {"formation_energy_eV_per_atom": -0.335, "energy_above_hull_meV_per_atom": 0, "cohesive_energy_eV_per_atom": 3.42, "band_gap_eV": 0.0, "states_at_fermi_level_per_eV_per_atom": 0.14, "unenhanced_sommerfeld_coefficient_mJ_per_K2_per_mol_of_atoms": 0.33, "density_g_per_cm3": 6.98, "volume_Å3_per_atom": 17.49, "magnetic_order": "none", "dimensions_of_bonding": 3, "is_polar": false, "nearest_neighbours_Å": {"Co–Ga": 2.26, "Ba–Ga": 3.49}, "neighbours": {"Ba": "18 Ga (12 at 3.49 and 6 at 3.92 Å) and 2 Ba at 3.95 Å", "Co": "9 Ga (3 at 2.26 and 6 at 2.57 Å)", "Ga1": "2 Co at 2.26 Å (180° apart), 8 Ga at 2.83 Å and 2 Ba at 3.92 Å", "Ga2": "2 Co at 2.57 Å (100° apart), 8 Ga (4 at 2.83, 2 at 2.85 and 2 at 2.88 Å) and 2 Ba at 3.49 Å"}, "shortest_distances_of_other_pairs_Å": {"Co–Co": 3.95}, "lowest_mixture_of_other_formulas": [{"formula": "BaGa4", "space_group": "I4/mmm", "share_of_atoms": 0.417, "formation_energy_eV_per_atom": -0.509, "structure_is_from": "the Materials Project"}, {"formula": "CoGa3", "space_group": "P4_2/mnm", "share_of_atoms": 0.333, "formation_energy_eV_per_atom": -0.187, "structure_is_from": "the Materials Project"}, {"formula": "CoGa2", "space_group": "P4/mmm", "share_of_atoms": 0.25, "formation_energy_eV_per_atom": -0.204, "structure_is_by_analogy": true}], "energy_above_that_mixture_meV_per_atom": -9}, "structure": {"cell": {"a": 7.838, "c": 3.946}, "sites": [["Ba", "1a", 0, 0, 0], ["Co", "2c", "1/3", "2/3", 0], ["Ga", "3f", 0.5, 0, 0], ["Ga", "6m", 0.2122, 0.4244, 0.5]], "relaxed_in": "r²SCAN", "before_relaxation": {"source": "a calculated one, made by putting other elements into a structure from the Materials Project or the Crystallography Open Database and relaxing it with the learned potential PET-OMat", "space_group": "P6/mmm", "cell": {"a": 7.949, "c": 4.016}, "sites": [["Ba", "1a", 0, 0, 0], ["Co", "2c", "1/3", "2/3", 0], ["Ga", "3f", 0.5, 0, 0], ["Ga", "6m", 0.2121, 0.4242, 0.5]]}}, "notes_on_the_results": {"notes": ["The relaxed crystal is itself among the listed phases, one from Alexandria.", "No lower state came from starting with parallel spins."]}, "run_times": {"relaxation_and_ground_state": ["The learned potential PET-OMat, first guess at the structure, which DFT may not use (12 atoms): 14 s on 4 vCPUs (Intel Xeon).", "r²SCAN single point, 5 runs (12 atoms): from 9 s (225 k-points, light settings) to 22 s (637 k-points) on 4 vCPUs (AMD EPYC), summing to 83 s.", "r²SCAN relaxation (12 atoms, 250 k-points, 6 steps): 12 s on 16 vCPUs (AMD EPYC).", "r²SCAN single point with band energies (12 atoms, 250 k-points, bands at 128 k-points): 13 s on 16 vCPUs (AMD EPYC).", "Together these used 13 vCPU-minutes."]}}